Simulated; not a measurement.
{"formula": "Cu2GeF8", "space_group": "C2/m", "property": "effective masses", "method": {"name": "r²SCAN+rVV10 without spin–orbit coupling or phonons, as the bare bands' conductivity masses, averaged over each edge's carriers at 300 K", "program": "The DFT code and BoltzTraP2 26.3.1"}, "notes": ["A carrier's mass is the harmonic mean over directions.", "The distance to the next band is the least at one k-point, among the states within 0.1 eV of the edge.", "The moments are held in their order, which a real crystal may have lost at 300 K. Another order, even of nearly the same energy, can halve or double a heavy mass.", "Values are capped at 50 mₑ. A heavier mass is only rough, and the interpolation's noise can make it far too light.", "The remaining notes are on the crystal's structure and ground state.", "Without a U, the gap in r²SCAN+rVV10 of a compound with moments on an open d shell can be several times too narrow.", "r²SCAN+rVV10 can choose the wrong magnetic order, or give one to a crystal that really has none."], "caution": "Some of these results are doubtful; see the notes after them.", "structure": {"cell": {"a": 7.805, "b": 7.155, "c": 4.712, "beta": 103.18}, "sites": [["Cu", "4i", 0.3207, 0, 0.5244], ["Ge", "2a", 0, 0, 0], ["F", "4i", 0.1646, 0, 0.783], ["F", "4i", 0.4468, 0, 0.2369], ["F", "8j", 0.1261, 0.1707, 0.2403]], "relaxed_in": "r²SCAN+rVV10", "starting_structure": "a calculated one from the Alexandria database"}, "values": {"electron_mass_mₑ": 30, "electron_masses_by_direction_mₑ": {"along a": 15, "along b": 30, "normal to the ab plane": "over 50"}, "electron_mass_within_layers_mₑ": 30, "electron_density_of_states_mass_mₑ": 15, "effective_density_of_conduction_states_at_300_K_per_cm3": 1.4e+21, "distance_to_the_next_conduction_band_of_its_spin_eV": 0.13, "hole_mass_mₑ": "over 50", "hole_masses_by_direction_mₑ": {"along b": "over 50", "along a": "over 50", "normal to the ab plane": "over 50"}, "hole_mass_within_layers_mₑ": "over 50", "hole_density_of_states_mass_mₑ": 43, "effective_density_of_valence_states_at_300_K_per_cm3": 7e+21, "distance_to_the_next_valence_band_of_its_spin_eV": 0.01}, "ground_state": {"method": "r²SCAN+rVV10", "program": "dft", "energy_above_hull_meV_per_atom": 84, "magnetic_order": "antiferromagnetic"}, "notes_on_the_results": {"notes": ["Electrons: 15.4 mₑ along a, 30.4 along b and 400 normal to the ab plane, with a harmonic mean of 29.9. Within the layers the mass runs from 15.4 mₑ along a to 400 normal to the ab plane, with a harmonic mean of 29.7, or 23.6 with the heavier counted as 50. Their density-of-states mass, with all bands and valleys, is 14.7 mₑ. At the edge's own wavevector, the next band of its spin lies 0.25 eV higher. Among the states within 0.1 eV of the edge, that vertical distance falls to about 0.13 eV.", "Holes: 53 mₑ along b, 83 along a and 2400 normal to the ab plane, with a harmonic mean of 96. Within the layers the mass runs from 83 mₑ along a to 2400 normal to the ab plane, with a harmonic mean of 160. Their density-of-states mass, with all bands and valleys, is 42.7 mₑ. At the edge's own wavevector, the next band of its spin lies 0.04 eV lower. Among the states within 0.1 eV of the edge, that vertical distance falls to about 0.01 eV.", "The gap of these bands, 1.81 eV, is well under HSE06's, 5.00, but HSE06 can overstate the gaps of such compounds, so either may be the nearer.", "The magnetic cell is twice as large as the crystal's primitive cell. That folds the bands, so the next band can be the same one, brought from another wavevector."], "on_the_method": {"known_error": "We have no test on magnets or on bands as narrow as its electrons' and holes', whose masses depend strongly on the functional, and whose real carriers often hop as small polarons."}}, "run_times": {"this_property": ["r²SCAN+rVV10 single point with band energies, 4 runs (22 atoms, 162 k-points, spin-polarised): from 19 s (bands at 40 k-points) to 74 s (bands at 320 k-points) on 16 vCPUs (AMD EPYC), summing to 3.2 min.", "BoltzTraP2, band interpolation and Boltzmann transport (22 atoms, 12 bands, 70 irreducible k-points): 7 s on 4 vCPUs (AMD EPYC).", "Together these used 51 vCPU-minutes."]}}